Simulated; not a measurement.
{"title": "Selective deposition: the packing of a layer of HCOOH [formic acid] on amorphous Si₃N₄ with 4.3 NH₂ and 4.3 NH per nm²", "series": [{"series": "Selective deposition: a layer of HCOOH [formic acid] on each surface", "what_changes": "the surface"}, {"series": "Selective deposition: a layer of each inhibitor on amorphous Si₃N₄ with 4.3 NH₂ and 4.3 NH per nm²", "what_changes": "the inhibitor"}], "layer": "a layer of CHO₂ from HCOOH, held by O–Si bonds, in place of some of the face's NH₂", "equation": "HCOOH + NH₂* → CHO₂* + NH₃", "notation": "A star marks what is bound to the surface.", "method": {"slab": "The slab was cut from a glass that learned NEP potentials quenched from the melt, and that r²SCAN+rVV10 relaxed to zero stress. Its lower part is held, and the cut bonds there are capped with H. The learned PET-MAD-S 1.6 annealed both the glass and the slab's top, and r²SCAN+rVV10 then chose among several forms. For this record DFT relaxed all but the 39 held atoms of the slab's 105 (Si₃₁N₄₆H₂₈), in a periodic cell of 10.73 by 10.87 Å at 87° (1.16 nm²) that is 25 Å high.", "dft": "Plane-wave PAW DFT, with a cutoff of 540 eV (around which the plane waves fade out), the Γ point alone, Gaussian smearing of 0.01 eV and a dipole correction. Each gas is one molecule in a box, at the same cutoff. Structures were converged on r²SCAN+rVV10's own forces, nearly always to 0.04 eV/Å, and to 0.1 unless a doubt says otherwise, by our optimiser, in which a learned potential only chooses the next point. Each energy is then a single point with a search for lower electronic states, magnetic ones included. The values in HSE06-D3(BJ), optB88-vdW, rev-vdW-DF2 and ωB97M-V are such single points on r²SCAN+rVV10's structures, and not those methods' own minima or saddles.", "form": "Its form is the product of a first reaction on the clean face: condensation of its O–H with the face's N–H group.", "search": "Molecules were added one at a time, from 405 starts in all, which the potential PET-MAD (PET-MAD-S 1.6, learned from r²SCAN without spin), with D3(BJ) added, relaxed and ranked. In that search each took the lowest site that was left, and the earlier ones kept theirs, though DFT may have preferred other sites at each coverage. The best were also annealed from 450 K with a second learned potential. At each listed coverage DFT took a few steps from the best few of each search, and relaxed the lowest. A lower packing may exist."}, "known_errors": ["This method's transition states missed our check against measurements: r²SCAN+rVV10 put 18 of 19, mostly of small molecules on silicon and metals, lower against the gas than experiments do, and was off by 0.38 eV on average (76% of their mean size, or 3.7 decades in a rate at 250 °C), and rev-vdW-DF2 by 0.30 eV (59%). A second check judged r²SCAN+rVV10's mean errors by pass marks that we fixed beforehand. Its measurements are mostly of small molecules, and its desorptions mostly of weakly bound ones, near 200 K. The 55 free-energy barriers to desorption from metals were 22% off, mostly too high, which passes, but is no better than guessing one value for all (rev-vdW-DF2 was 30% off, mostly too low, and misses). Without Au and Ag r²SCAN+rVV10's error is 32%, which would miss. The 31 on bare oxides and graphite were 18% off, which passes (rev-vdW-DF2 was 29% off, and misses). The 20 prefactors of desorption were 1.5 decades off, mostly too high, which only just passes, but is no better than guessing one value for all. The 16 free-energy barriers to a first reaction on metals were 26% off, mostly too low, which misses (rev-vdW-DF2 was 26% off, mostly too low, and misses). The 14 free-energy barriers to a layer's decomposition on metals were 51% off, mostly too high, which misses, and is no better than guessing one value for all (rev-vdW-DF2 was 50% off, and misses). The worst was four times too high, in a perfect layer that left its fragments no free site, and 3 more layers gave no value. The 10 chances that a precursor reacts at a collision were 4.2 decades off, too high in 8, which misses, and is no better than guessing one value for all (rev-vdW-DF2 was 4.0 decades off, too high in 8, and misses). About half of those references are our estimates from the dose that saturates a face, whereas the calculation is for its best site. The 12 chances that H₂ or CH₄ reacts at a collision with a metal were 1.6 decades off, too high in 12, which passes (rev-vdW-DF2 was 1.0 decades off, too high in 10, and passes). The 43 full layers' densities were 27% off, which misses. On metals the outcome was right for 42 of 43 molecules that react on heating, and 18 of 27 that leave whole, which misses. Another 5 of its slowest cases hadn't ended. No rate was checked for a precursor of Mo, Ru or Hf, on a native oxide, or for any precursor on a layer.", "Of 30 random early layers that were searched again, twice as hard and from another seed, 28 (nine on conductors) were compared in r²SCAN+rVV10, as the other two had since been given another form. The full layer's count changed in 10 (36%), by one molecule in seven and by two in three, so its density is rough. At the same coverage the mean energy of adding moved by 0.05 eV on average (4% of its mean size), either way. The first molecule's moved by over 0.1 eV in five, and by 0.69 eV (32%) at most.", "This is one patch of 1.2 nm² of one glass, whose sites differ from each other and from other patches'. Its top has tetrahedra that share an edge, which may be unusually reactive.", "Every molecule takes one form, that of the first on the clean face, and counts only if it lies about as close to the face as that. Later reactions, such as further bonds to the face or cross-links, are left out, as are the barriers to adding each molecule. The cell holds a whole number of molecules, so the density comes in steps of 0.86 per nm². A real layer has disorder and gaps that so small a cell can't show.", "Energies are electronic ones, extrapolated to no smearing, with no zero-point, thermal or entropy terms and no spin–orbit coupling. They hold for this slab and coverage, and the slab's size wasn't varied for this case.", "These are calculated steps on ideal slabs, and no forecast of whether or where a film grows, even where the methods agree. A rule that we built on such steps called 22 of 50 published cases of selective deposition rightly (44%), where always saying “no selectivity” gets 25.", "The Si₃N₄ slab isn't in its lowest form. The values here count from the slab as it was prepared, unless they say otherwise."], "coverages": {"about": "An energy of adding is the equation's, for each molecule that was added since the row before, and is negative where that is favourable. Heights are those of each molecule's top atom above the clean face's four highest heavy atoms. The hidden share and the widest opening (a circle's diameter) are of the molecules' van der Waals spheres, seen from straight above. The spacing is the mean distance to the nearest molecule's foot. Charges are Bader's, for each molecule's largest fragment. All but the energies are r²SCAN+rVV10's.", "in_order": [{"molecules": 0, "per_nm2": 0.0, "protons_on_the_face": {"N–H": 15}, "dipole_e_Å": 0.48, "levels_from_the_vacuum_eV": {"highest_filled": -4.53, "lowest_empty": -0.76}}, {"molecules": 1, "per_nm2": 0.9, "energy_of_adding_eV": {"r²SCAN+rVV10": -0.73, "rev-vdW-DF2": -0.67, "optB88-vdW": -0.75, "HSE06-D3(BJ)": -0.67, "ωB97M-V": -0.74}, "bonds_to_the_face": {"O–Si": {"for_each_molecule": 1.0, "mean_Å": 1.72}}, "heights_Å": [1.4], "spacing_Å": 10.7, "hidden_share": 0.12, "widest_opening_Å": 10.5, "charge_e": -0.89, "protons_on_the_face": {"N–H": 13}, "dipole_e_Å": 0.34, "levels_from_the_vacuum_eV": {"highest_filled": -4.72, "lowest_empty": -0.93}}, {"molecules": 2, "per_nm2": 1.7, "bonds_to_the_face": {"O–Si": {"for_each_molecule": 1.0, "mean_Å": 1.71}}, "hydrogen_bonds": {"the face's N–H to its O": {"for_each_molecule": 1.5, "mean_Å": 2.15}}, "heights_Å": [1.3, 1.3], "spacing_Å": 5.7, "hidden_share": 0.25, "widest_opening_Å": 7.6, "charge_e": -0.88, "protons_on_the_face": {"N–H": 11}, "dipole_e_Å": 0.2, "levels_from_the_vacuum_eV": {"highest_filled": -4.99, "lowest_empty": -1.21}}, {"molecules": 3, "per_nm2": 2.6, "bonds_to_the_face": {"O–Si": {"for_each_molecule": 1.0, "mean_Å": 1.7}}, "hydrogen_bonds": {"the face's N–H to its O": {"for_each_molecule": 1.0, "mean_Å": 2.15}}, "heights_Å": [1.3, 1.4, 2.5], "spacing_Å": 4.1, "hidden_share": 0.37, "widest_opening_Å": 5.7, "charge_e": -0.87, "protons_on_the_face": {"N–H": 9}, "dipole_e_Å": 0.04, "levels_from_the_vacuum_eV": {"highest_filled": -5.23, "lowest_empty": -1.36}}, {"molecules": 4, "per_nm2": 3.4, "bonds_to_the_face": {"O–Si": {"for_each_molecule": 1.0, "mean_Å": 1.68}}, "hydrogen_bonds": {"the face's N–H to its O": {"for_each_molecule": 0.8, "mean_Å": 2.13}}, "heights_Å": [1.4, 1.4, 1.9, 2.4], "spacing_Å": 3.4, "hidden_share": 0.46, "widest_opening_Å": 4.8, "charge_e": -0.87, "protons_on_the_face": {"N–H": 7}, "dipole_e_Å": -0.4, "levels_from_the_vacuum_eV": {"highest_filled": -5.92, "lowest_empty": -1.85}}, {"molecules": 5, "per_nm2": 4.3, "is": "the full layer", "bonds_to_the_face": {"O–Si": {"for_each_molecule": 1.0, "mean_Å": 1.68}}, "hydrogen_bonds": {"the face's N–H to its O": {"for_each_molecule": 0.4, "mean_Å": 2.24}}, "heights_Å": [1.4, 1.5, 1.8, 1.8, 2.5], "spacing_Å": 3.3, "hidden_share": 0.56, "widest_opening_Å": 4.6, "charge_e": -0.86, "protons_on_the_face": {"N–H": 5}, "dipole_e_Å": -0.54, "levels_from_the_vacuum_eV": {"highest_filled": -6.11, "lowest_empty": -2.12}}]}, "full_layer": {"criterion": "By our own criterion the layer is full once further molecules would each gain over 0.6 eV less than the first, on average. That includes 0.1 eV, as its first molecule lies deeper than in the separate calculation on the clean face. The rest is the least limit that we use.", "molecules": 5, "per_nm2": 4.3, "beyond": "The search saw no open site left of the sort that this form needs.", "count_by_each_method_among_the_listed_coverages": {"r²SCAN+rVV10": 5, "rev-vdW-DF2": 5, "optB88-vdW": 5, "HSE06-D3(BJ)": 5, "ωB97M-V": 5}}, "values": [{"quantity": "the energy of adding the first molecule", "eV": {"r²SCAN+rVV10": -0.73, "rev-vdW-DF2": -0.67, "optB88-vdW": -0.75, "HSE06-D3(BJ)": -0.67, "ωB97M-V": -0.74}, "agreement": "The slab's 5 methods with dispersion agree on the sign, and span 0.08 eV, or 11% of r²SCAN+rVV10's value."}, {"quantity": "the mean energy of adding a molecule, up to the full layer", "eV": {"r²SCAN+rVV10": -0.49, "rev-vdW-DF2": -0.42, "optB88-vdW": -0.5, "HSE06-D3(BJ)": -0.42, "ωB97M-V": -0.5}, "agreement": "The slab's 5 methods with dispersion agree on the sign, and span 0.08 eV, or 16% of r²SCAN+rVV10's value."}], "structure": {"about": "The full layer as r²SCAN+rVV10 relaxed it, in Å, without the hydrogens on carbon. The vacuum lies along +z.", "cell_in_the_plane": [[10.73, 0.0], [0.59, 10.85]], "molecules": ["O 3.60 5.19 14.15; C 2.47 5.25 14.56; O 1.38 4.91 13.88", "O 8.85 7.44 15.22; C 7.66 7.49 15.10; O 7.02 7.55 13.92", "O 2.66 2.49 15.69; C 1.50 2.23 15.75; O 0.75 1.78 14.73", "O 8.64 2.96 16.00; C 8.86 2.44 14.94; O 9.02 3.17 13.82", "O 5.63 1.08 15.16; C 5.74 2.26 14.95; O 6.24 2.78 13.80"], "atoms_of_the_face_that_they_are_bonded_to": "Si 9.43 2.75 12.26; Si 6.45 1.74 12.49; Si 1.44 4.24 12.32; Si 7.93 7.50 12.50; Si 1.30 1.40 13.20"}, "run_times": ["search for a layer's packing with the learned potential PET-MAD and D3(BJ), 6 runs (109 to 129 atoms): 2 to 355 s each on 32 vCPUs (Intel Xeon).", "r²SCAN+rVV10 relaxation, with the learned potential PET-MAD choosing the steps, 3 runs (105 to 109 atoms): 14 to 54 s each on 16 vCPUs (AMD EPYC).", "r²SCAN+rVV10 single point, with a search for lower electronic states, 8 runs (105 to 110 atoms): 43 to 140 s each on 16 vCPUs (AMD EPYC, Intel Xeon).", "anneals by molecular dynamics, and relaxations with a learned potential, and not DFT, 5 runs (106 to 110 atoms): 52 to 154 s each on one shared H100.", "r²SCAN+rVV10 start of a relaxation, with the learned potential PET-MAD choosing the steps, 25 runs (106 to 110 atoms): 23 to 173 s each on 16 vCPUs (AMD EPYC, Intel Xeon).", "r²SCAN+rVV10 relaxation of a molecule in the DFT code, with the learned potential PET-MAD choosing the steps, 2 runs (4 to 5 atoms): 34 to 37 s each on 8 vCPUs (AMD EPYC, Intel Xeon).", "r²SCAN+rVV10 single point of a molecule in the DFT code, with a search for lower electronic states, 2 runs (4 to 5 atoms): 18 to 49 s each on 8 vCPUs (AMD EPYC, Intel Xeon).", "search for a layer's weakest molecule with the learned potential PET-MAD and D3(BJ) (125 atoms): 43 s on 16 vCPUs (Intel Xeon).", "rev-vdW-DF2 single point, with a search for lower electronic states, 7 runs (105 to 110 atoms): 28 to 102 s each on 16 vCPUs (AMD EPYC, Intel Xeon).", "optB88-vdW single point, with a search for lower electronic states, 7 runs (105 to 110 atoms): 38 to 144 s each on 16 vCPUs (AMD EPYC, Intel Xeon).", "HSE06-D3(BJ) single point, with a search for lower electronic states, 7 runs (105 to 110 atoms): 107 to 615 s each on 16 vCPUs (AMD EPYC, Intel Xeon).", "ωB97M-V single point, with a search for lower electronic states, 7 runs (105 to 110 atoms): 430 to 1,477 s each on 16 vCPUs (AMD EPYC, Intel Xeon).", "rev-vdW-DF2 single point of a molecule in the DFT code, with a search for lower electronic states, 2 runs (4 to 5 atoms): 16 s each on 8 vCPUs (AMD EPYC, Intel Xeon).", "optB88-vdW single point of a molecule in the DFT code, with a search for lower electronic states, 2 runs (4 to 5 atoms): 17 s each on 8 vCPUs (AMD EPYC, Intel Xeon).", "HSE06-D3(BJ) single point of a molecule in the DFT code, with a search for lower electronic states, 2 runs (4 to 5 atoms): 17 to 50 s each on 8 vCPUs (AMD EPYC, Intel Xeon).", "ωB97M-V single point of a molecule in the DFT code, with a search for lower electronic states, 2 runs (4 to 5 atoms): 48 to 54 s each on 8 vCPUs (AMD EPYC, Intel Xeon)."]}